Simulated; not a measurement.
{"formula": "MgZnO2", "space_group": "R-3m", "property": "point defect", "of": {"defect": "O vacancy"}, "method": {"name": "DD-RSH-CAM supercell at one k-point, with the atoms held where r²SCAN left them after a search in PBEsol, and corrected for its size", "program": "VASP 6.6.1, with our DFT code for the band gap and the permittivities, and pydefect 0.10.1 for the correction", "known_error": "Seven anion vacancies' levels were 0.2 eV from measured ones on average."}, "notes": ["Charges from +2 to 0 were calculated, in a supercell of 80 atoms whose images lie 9.9 Å apart. There, at one mean-value k-point, away from Γ, VASP relaxed six defect structures with PBEsol, and then, with r²SCAN, the best at each charge that the defect held. A relaxation stops, often at its first step in the second functional, once it is predicted to gain under 4 meV more in the first or 8 meV in the second, and that gain is counted. One that runs out of steps may have up to 50 meV left. The size correction (after Kumagai and Oba) uses a static permittivity of 14.0 to 16.5 by axis.", "In our tests on nine oxides of Zn, Cd or main-group metals, DD-RSH-CAM's gap was always wider than the measured one, by 0.7 eV on average. So this gap may be too wide, and levels may lie nearer one edge or both than is given.", "The remaining notes are on the crystal's structure and ground state.", "The gap in r²SCAN is typically 20 to 30% too narrow, by our tests."], "caution": "Some of these results are doubtful; see the notes after them.", "values": {"host_band_gap_eV": 6.05, "stable_charges": [2, 1, 0], "further_charges_may_be_stable": true, "transition_levels": [{"charges": "+2/+1", "above_valence_band_eV": 3.61, "below_conduction_band_eV": 2.44}, {"charges": "+1/0", "above_valence_band_eV": 4.05, "below_conduction_band_eV": 2.0}]}, "structure": {"cell": {"a": 3.001, "c": 14.626}, "sites": [["Mg", "3a", 0, 0, 0], ["Zn", "3b", 0, 0, 0.5], ["O", "6c", 0, 0, 0.2523]], "relaxed_in": "r²SCAN", "starting_structure": "a calculated one from the Alexandria database"}, "ground_state": {"method": "r²SCAN", "program": "our DFT code", "energy_above_hull_meV_per_atom": 50, "magnetic_order": "none"}, "notes_on_the_results": {"notes": ["VASP then ran DD-RSH-CAM on three of the defect's structures and on the perfect cell, with the atoms held. Those are the states that were stable in r²SCAN or might become so, and the hybrid hasn't tested any other charge. The valence-band top is the perfect cell's highest level, moved by r²SCAN's step from its k-point to the true top, and the gap of 6.0 eV is DD-RSH-CAM's by our DFT code. DD-RSH-CAM's share of exact exchange falls from 100% at short range to 27% at long range, which is the inverse of the crystal's electronic permittivity, and is half way between at 0.3 Å.", "As the Fermi level rises through the gap, the defect's charge goes from +2 to +1, then 0. (+2/+1) lies 3.61 eV above the valence-band top and 2.44 eV below the conduction-band bottom. (+1/0) lies 4.05 eV above the valence-band top and 2.00 eV below the conduction-band bottom. No negative state was found to be stable in the gap.", "Counting from the valence-band top, the study from r²SCAN's energies, in HSE06's gap of 4.5 eV, has (+2/+1) at 2.68 eV; (+1/0) at 2.91 eV. That puts (+2/+1) 1.79 eV and (+1/0) 1.56 eV below HSE06's conduction-band bottom.", "At a charge of +2, its 3 nearest Mg (at first 2.10 Å away) move about 0.15 Å outwards, and its 3 nearest Zn (at first 2.14 Å away) move about 0.15 Å outwards. At a charge of +1, with one unpaired electron, its 3 nearest Mg (at first 2.10 Å away) move about 0.1 Å outwards, and its 3 nearest Zn (at first 2.14 Å away) move about 0.05 Å outwards. At a charge of 0, its 3 nearest Mg (at first 2.10 Å away) move about 0.1 Å outwards, and its 3 nearest Zn (at first 2.14 Å away) move about 0.2 Å inwards.", "No run was made at a negative charge, since the search stops where PBEsol shows no level of the defect's own for more electrons, so such a state isn't ruled out."]}, "run_times": {"this_property": ["Our DFT code, r²SCAN DFPT permittivity and Born charges with their ground state (4 atoms, 256 k-points, further k-points of its own for the field's response): 11 s on 4 vCPUs (AMD EPYC).", "Our DFT code, RPA@r²SCAN dielectric matrix at one q-point with its ground state (4 atoms, 16 k-points, 341 empty bands, 150 eV screening cutoff): 3 s on 4 vCPUs (AMD EPYC).", "Our DFT code, DD-RSH-CAM single point (4 atoms, 196 k-points): 8 s on 16 vCPUs (AMD EPYC).", "Our DFT code, DD-RSH-CAM's screened stand-in single point with band energies (4 atoms, 196 k-points, bands at 2 k-points): 15 s on 16 vCPUs (AMD EPYC).", "Our DFT code, r²SCAN single point (4 atoms, 256 k-points): 5 s on 4 vCPUs (AMD EPYC).", "Our DFT code, HSE06 single point with band energies (4 atoms, 196 k-points, bands at 2 k-points): 9 s on 16 vCPUs (AMD EPYC).", "Our DFT code, r²SCAN single point with band energies (4 atoms, 500 k-points, bands at 4 k-points): 3 s on 4 vCPUs (AMD EPYC).", "Our DFT code, r²SCAN DFPT Γ-point phonons, permittivity and Born charges with their ground state (4 atoms, 256 k-points, further k-points of its own for the field's response): 10 s on 4 vCPUs (AMD EPYC).", "pydefect, finite-size charge corrections, 8 runs: 2 to 3 s each on 4 vCPUs, summing to 20 s.", "Its runs, timed or not, include those on the perfect crystal, and the semilocal search for the defect's structures."]}}